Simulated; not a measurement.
{"formula": "C7H10N6O8", "space_group": "C2/c", "property": "spin–orbit splittings at the band edges", "method": {"name": "r²SCAN with spin–orbit coupling", "program": "dft", "known_error": "In our tests on 11 semiconductors with no atom heavier than tellurium, r²SCAN's split-off energies were typically 5% under the measured ones (in Carrier and Wei, arXiv:cond-mat/0403409), while its gaps are usually too narrow, and its spin splittings have had only one test against measurement (Sakano et al., arXiv:1205.3005)."}, "notes": ["The bands, and so the gap, were made self-consistent with spin–orbit coupling, with no atom moved.", "The crystal has an inversion, which with time reversal keeps every level twofold, so no band's spins are split.", "Coordinates of k are in the reciprocal axes of the conventional cell.", "The remaining notes are on the crystal's structure and ground state.", "In a crystal of molecules, the gap in r²SCAN+rVV10 was typically 35 to 45% narrower than by G₀W₀ in our tests."], "structure": {"cell": {"a": 20.55, "b": 8.388, "c": 6.565, "beta": 107.25}, "sites": [["C", "4e", 0, 0.1609, 0.25], ["C", "8f", 0.0531, 0.4084, 0.3686], ["C", "8f", 0.1607, 0.0948, 0.0641], ["C", "8f", 0.2249, 0.1873, 0.1889], ["H", "8f", 0.0413, 0.0573, 0.8463], ["H", "8f", 0.0978, 0.1807, 0.4466], ["H", "8f", 0.1075, 0.3948, 0.9848], ["H", "8f", 0.1475, 0.425, 0.5853], ["H", "8f", 0.256, 0.3735, 0.354], ["O", "8f", 0.1061, 0.1701, 0.9987], ["O", "8f", 0.1694, 0.0515, 0.5361], ["O", "8f", 0.2117, 0.3151, 0.2829], ["O", "8f", 0.2185, 0.3582, 0.8075], ["N", "4e", 0, 0.0055, 0.25], ["N", "4e", 0, 0.4901, 0.25], ["N", "8f", 0.0535, 0.2441, 0.3732], ["N", "8f", 0.1071, 0.4834, 0.4857]], "relaxed_in": "r²SCAN+rVV10", "starting_structure": "a measured one from the Crystallography Open Database"}, "values": {"r²SCAN_gap_without_the_coupling_eV": 3.68, "r²SCAN_gap_with_the_coupling_eV": 3.68, "valence_top_at": "zone-boundary point k = (1, 0, 0)", "conduction_bottom_at": "Γ", "valence_spin_splitting_meV": 0, "valence_spin_splitting_coefficient_α_eV_Å": 0, "conduction_spin_splitting_meV": 0, "conduction_spin_splitting_coefficient_α_eV_Å": 0}, "ground_state": {"method": "r²SCAN+rVV10", "program": "dft", "energy_above_hull_meV_per_atom": 73, "magnetic_order": "none"}, "notes_on_the_results": {"notes": ["Without the coupling, neither edge is a threefold level that lies clear of the other bands, so no split-off energy is given.", "The remaining notes are on the crystal's structure and ground state.", "Its volume ends 5% smaller than in the measured structure from which it began. The calculation leaves out thermal and zero-point expansion."]}, "run_times": {"this_property": ["r²SCAN single point, 2 runs (62 atoms): 10 s (24 k-points) and 28 s (75 k-points) on 16 vCPUs (Intel Xeon).", "r²SCAN single point with band energies, 2 runs (62 atoms, 24 k-points): 23 s (bands at 23 k-points) and 34 s (bands at 62 k-points) on 16 vCPUs (Intel Xeon).", "r²SCAN+SOC single point with band energies (62 atoms, 24 k-points, with a search for the band edges over many further k-points): 37 s on 16 vCPUs (Intel Xeon).", "Together these used 35 vCPU-minutes."]}}